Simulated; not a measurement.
{"formula": "Tl2SnS3", "space_group": "Cmcm", "property": "relaxed structure and ground state", "method": {"name": "revPBE", "program": "dft", "in_general": "The crystal is relaxed with density functional theory in a plane-wave PAW code, using revPBE, a GGA functional, with spin. DFT starts from a learned potential's guess (PET-MAD or PET-OMat) where that lies near the starting structure, and from the starting structure too where the guess goes far. A few collinear magnetic orders are tried wherever a moment survives, and the relaxation keeps the starting symmetry unless such an order lowers it. All this is at 0 K, for perfectly ordered crystals, without zero-point energy, spin–orbit coupling, a Hubbard U or long-range dispersion forces.", "caveats": ["Spin–orbit coupling, which is left out, may narrow this gap. In our tests on 202 insulators with thallium, pooled over methods from PBE and r²SCAN to hybrids and G₀W₀, it took 0.15 eV off the gap in the median, and up to 1.0."]}, "structure": {"cell": {"a": 3.939, "b": 32.599, "c": 7.732}, "sites": [["Tl", "4c", 0, 0.0555, 0.25], ["Tl", "4c", 0, 0.8467, 0.25], ["Sn", "4c", 0, 0.6542, 0.25], ["S", "4c", 0, 0.2012, 0.25], ["S", "8f", 0, 0.3927, 0.5096]], "relaxed_in": "revPBE", "starting_structure": "a measured one from the Crystallography Open Database", "before_relaxation": {"space_group": "C2/m", "cell": {"a": 23.052, "b": 3.837, "c": 7.386, "beta": 94.04}, "sites": [["Tl", "4i", 0.0059, 0, 0.2525], ["Tl", "4i", 0.1636, 0, 0.7875], ["Sn", "4i", 0.3509, 0, 0.7188], ["S", "4i", 0.2141, 0, 0.288], ["S", "4i", 0.4106, 0, 0.472], ["S", "4i", 0.413, 0, 0.9884]]}}, "values": {"volume_Å3_per_atom": 41.37, "density_g_per_cm3": 4.17, "formation_energy_eV_per_atom": -0.396, "band_gap_eV": 1.43, "least_direct_gap_eV": 1.43, "magnetic_order": "none"}, "measured": ["The calculation began from the structure of COD 1540278 (Monatshefte für Chemie 115, 1133, 1984)."], "notes_on_the_results": {"notes": ["Relaxed Tl₂SnS₃: space group Cmcm, 12 atoms in the primitive cell, 41.37 Å³ per atom, 4.17 g/cm³", "The crystal began in space group C2/m with 12 atoms in the primitive cell, and ended within 0.03 Å of this higher symmetry.", "Neighbours: Tl1 has 4 S at 3.19 Å [TlS₄, all to one side, with angles of 71, 76 and 116°]. Tl2 has 4 S at 3.19 Å [TlS₄, all to one side, with angles of 76, 78 and 124°]. Sn has 4 S (2 at 2.41 and 2 at 2.49 Å) [SnS₄ tetrahedron, angles 101 to 113°]. S1 has 2 Sn at 2.49 Å (104° apart). S2 has 1 Sn at 2.41 Å and 4 Tl at 3.19 Å. The shortest Tl–Sn distance is 3.77 Å, Tl–Tl 3.94 Å and Sn–Sn 3.94 Å.", "The strongest bonds, judged by their lengths, form layers, and the shortest contact between those is Tl–S at 5.14 Å.", "DFT ends in this structure from a learned potential's guess, which lay near the starting structure.", "Formation energy: −0.396 eV per atom, from hcp Tl (space group P6_3/mmc), grey Sn (space group Fd-3m) and orthorhombic S₈ (space group Fddd).", "Magnetism: no moments survive from a start with parallel spins.", "Band gap (revPBE): 1.43 eV, direct, at Γ. The valence bands are as high at the zone-boundary point k = (0, 1, 0), to within 0.01 eV. Spin–orbit coupling, which is left out, may narrow this gap. In our tests on 202 insulators with thallium, pooled over methods from PBE and r²SCAN to hybrids and G₀W₀, it took 0.15 eV off the gap in the median, and up to 1.0. Here k is in the reciprocal axes of the conventional cell."]}, "run_times": {"this_calculation": ["revPBE single point (12 atoms, 36 k-points, spin-polarised): 10 s on 4 vCPUs (AMD EPYC).", "revPBE relaxation, 3 runs (12 atoms): from 12 s (80 k-points, 2 steps) to 39 s (60 k-points, 22 steps) on 16 vCPUs, summing to 76 s.", "revPBE single point with band energies, 2 runs (12 atoms, 36 k-points): 7 s (bands at 10 k-points) and 11 s (bands at 53 k-points) on 4 vCPUs (AMD EPYC).", "Together these used 22 vCPU-minutes."]}}